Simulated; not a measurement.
{"formula": "GdIr2", "space_group": "Fd-3m", "property": "relaxed structure and ground state", "method": {"name": "PBE", "program": "VASP 6.6.1", "in_general": "The crystal is relaxed with density functional theory in VASP, a plane-wave PAW code, using PBE, a GGA functional, with spin. DFT starts from a learned potential's guess (PET-MAD or PET-OMat) where that lies near the starting structure, and from the starting structure too where the guess goes far. A few collinear magnetic orders are tried wherever a moment survives, and the relaxation keeps the starting symmetry unless such an order lowers it. All this is at 0 K, for perfectly ordered crystals, without zero-point energy, spin–orbit coupling, a Hubbard U or long-range dispersion forces. VASP gives the energies, forces and stresses, and our own optimiser moves the atoms and the cell, with the stress corrected for the finite cutoff."}, "caution": "Some of these results are doubtful; see the notes after them.", "structure": {"origin_choice": 2, "cell": {"a": 7.61}, "sites": [["Gd", "8a", 0.125, 0.125, 0.125], ["Ir", "16d", 0.5, 0.5, 0.5]], "relaxed_in": "PBE", "starting_structure": "a measured one from the Crystallography Open Database", "before_relaxation": {"space_group": "Fd-3m", "origin_choice": 2, "cell": {"a": 7.55}, "sites": [["Gd", "8a", 0.125, 0.125, 0.125], ["Ir", "16d", 0.5, 0.5, 0.5]]}}, "values": {"volume_Å3_per_atom": 18.37, "density_g_per_cm3": 16.33, "formation_energy_eV_per_atom": -0.784, "band_gap_eV": 0.0, "magnetic_order": "ferromagnetic", "net_spin_moment_μB_per_formula_unit": 7.02, "largest_atomic_spin_moment_μB": 6.98}, "measured": ["Measured at an unlisted temperature: a = 7.550 Å (Compton and Matthias, Acta Crystallographica 12, 651, 1959; COD 2310173). The relaxed volume is 2.4% larger."], "notes_on_the_results": {"notes": ["Relaxed GdIr₂: space group Fd-3m, 6 atoms in the primitive cell, 18.37 Å³ per atom, 16.33 g/cm³", "Neighbours: Gd has 12 Ir at 3.16 Å and 4 Gd at 3.30 Å. Ir has 6 Ir at 2.69 Å and 6 Gd at 3.16 Å [icosahedron].", "Formation energy: −0.784 eV per atom, from hcp Gd (space group P6_3/mmc, antiferromagnetic in PBE, unlike the real metal) and fcc Ir (space group Fm-3m).", "Magnetism: undecided, since the lowest states are too close to rank with confidence. One has opposed spins and no net moment, and the results here are for another, which is ferromagnetic, with a net moment of 7.02 μB per formula unit (μ₀M = 1.485 T). The moments within atomic spheres, whose radii are about 0.4 of each atom's shortest bond and so grow with it, are Gd 6.98, Ir −0.04 μB.", "This is the lowest state found from five collinear starts. On the structure relaxed from parallel spins, rougher runs with fewer k-points give the states these energies in meV per Gd, by the share of Gd–Gd pairs that are opposed: parallel, 0; 3/4 at 3.30 Å, +5.4; half at 3.30 Å, +6.3; 1/4 at 3.30 Å, +7.1; all at 3.30 Å, +8.7. With the full k-points, and relaxed only where that promised a gain, the best other state lies 5.2 meV per Gd higher.", "Band gap (PBE): none, so it is a metal. The density of states at the Fermi level, averaged over about 0.1 eV, is 0.50 per eV per atom. Its spin polarisation is 5%, in favour of the majority spin."]}, "run_times": {"this_calculation": ["VASP, PBE single point, 9 runs (spin-polarised): from 17 s (6 atoms, 4×4×4 k-mesh, light settings) to 7.5 min (12 atoms, 256 k-points) on 16 vCPUs, summing to 20 min.", "The learned potential PET-OMat, finite-difference Hessian to precondition DFT's relaxation (6 atoms): 9 s on 4 vCPUs (AMD EPYC).", "VASP, PBE relaxation (6 atoms, 6×6×6 k-mesh, spin-polarised, 2 steps): 80 s on 16 vCPUs (AMD EPYC).", "VASP, PBE single point with band energies (6 atoms, 8×8×8 k-mesh, bands at 45 k-points, spin-polarised): 3.4 min on 16 vCPUs (AMD EPYC).", "Together these used 6.5 vCPU-hours."]}}